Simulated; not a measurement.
{"material": "Cmcm YGe(010) on Pm-3m CoAl(110)", "family": "joints between two conductors", "design": {"substrate": "CoAl", "film": "YGe", "fit": 1}, "method": "One abrupt interface between two stoichiometric slabs in vacuum, at 0 K, with the film strained to the substrate. Indices are on the axes of each space group's standard setting. Each crystal was relaxed beforehand in r²SCAN+rVV10 in VASP. The learned potential PET-MAD ranked its faces and endings, and with D3 chose the arrangement, and but for magnetic metals and some other magnets set the film's thinning and inner displacements and each slab's far face, which DFT holds as they are. r²SCAN+rVV10 in our DFT code (PAW, 480 eV, dipole correction) relaxed up to 6 Å on each side of the interface, and the same atoms of each slab alone, for up to three pairs of endings. The values are those of the pair with the highest work of separation less the cost of its two cuts, which is the potential's less what the bare slabs gain in DFT.", "check_against_measurements": {"summary": "The works were compared with published values for 30 pairs. The 6 pairs of solid elements, whose values rest on estimated surface energies, were 0.27 J/m² off (root mean square), but the 24 of a metal on a carbide, nitride or boride, mostly measured as liquid drops and then raised by 28% (the median by which the solid metals' calculated surface energies exceed their liquids' measured surface tensions), were 1.3 J/m² too high on average, and their differences hardly beat predicting none (1.15 against 1.26 J/m²). The work functions of 41 faces, nearly all of elements, were 0.31 eV off, and 0.11 eV too low on average. Works between other compounds, and the distance, are unchecked. About a fifth of the library was added after this comparison: most of its magnets, ordered alloys and semimetals, every crystal of over 24 atoms, and those with Pr, Nd or a noble gas.", "properties": {"work of separation": {"bar": "missed, with an error in a change of 1.18 J/m², against a bar of 0.45 and 1.44 for predicting no change", "least_change_taken_as_resolved": "1.45 J/m²"}, "contact potential": {"bar": "missed, with an error in a change of 0.41 eV, against a bar of 0.30 and 0.82 for predicting no change", "least_change_taken_as_resolved": "0.45 eV"}}}, "warnings": ["Nothing tests how far the two crystals would react in time, or whether this interface could be grown. Other faces, endings or oxygen contents can give very different values."], "substrate": {"formula": "CoAl", "space_group": "Pm-3m", "lattice_lengths_A": [2.817, 2.817, 2.817], "face": "(110)", "cells_in_the_ending": 1, "outer_planes_before_relaxing": "CoAl, CoAl at 2.0 Å", "on_the_relaxed_bare_face": "each element's outermost atom lies at a depth of 0.0 Å for Al and 0.2 Å for Co", "bare_work_function_eV": 5.01}, "film": {"formula": "YGe", "space_group": "Cmcm", "lattice_lengths_A": [4.276, 10.685, 3.942], "face": "(010)", "cells_in_the_ending": 1, "outer_planes_before_relaxing": "Ge, Y at 0.6 Å, Y at 3.0 Å", "on_the_relaxed_bare_face": "each element's outermost atom lies at a depth of 0.0 Å for Ge and 0.2 Å for Y", "note": "The lattice lengths are the unstrained crystal's, and the bare levels the strained film's.", "bare_work_function_eV": 4.36}, "fit": "2 cells of YGe(010) on 3 of CoAl(110), with [001] along [1-10], in 33.7 Å² and 60 atoms; the film is strained by +1.0% and −1.2% in the plane and +0.2% along its normal", "values": {"work_of_separation_J_per_m2": 2.93, "shortest_distance_across_A": 2.32, "contact_potential_eV": -0.65}, "standard_errors": {}, "definitions": {"work_of_separation_J_per_m2": "The energy to part the interface into two relaxed slabs, with the film still strained.", "shortest_distance_across_A": "The shortest distance between an atom of the substrate and one of the film.", "contact_potential_eV": "The film's work function less the substrate's, on the bare faces that join."}, "search": ["the learned potential PET-MAD, with D3's dispersion, relaxed 32 placings of 2 pairs of endings, and has a work of separation of 3.11 J/m² for this one", "CoAl ends, before relaxing and in one cell of its face, in CoAl, CoAl at 2.0 Å", "YGe ends, before relaxing and in one cell of its face, in Ge, Y at 0.6 Å, Y at 3.0 Å"], "other_endings": ["in the same DFT with YGe ending in Y, Ge at 0.6 Å, Ge at 2.4 Å, Y at 3.0 Å, which ranks 0.34 J/m² behind: contact potential −2.45 eV and work of separation 2.55 J/m², with a bare work function of 2.56 eV for YGe and Y–Co nearest across (its joined cell's furthest atom, of Ge, moved 0.84 Å)"], "bonding": "shortest distance across 2.32 Å (Ge–Co, the film's atom first); contacts within 1.17 times their covalent radii and 0.7 Å of both atoms' shortest: Ge–Co 11.9 per nm² at 2.32–2.73 Å, Y–Al 8.9 per nm² at 2.80–3.10 Å, Y–Co 5.9 per nm² at 3.25 Å", "structure": {"cell_A": [[0.0, 3.983, 0.0], [-8.45, 0.0, 0.0], [0.0, 0.0, 40.32]], "symbols": "Co Al Co Al Co Al Co Al Co Al Co Al Co Al Co Al Co Al Co Al Co Al Co Al Co Al Co Al Co Al Co Al Co Al Co Al Ge Y Y Ge Ge Y Y Ge Ge Y Y Ge Ge Y Y Ge Ge Y Y Ge Ge Y Y Ge", "substrate_atoms": 36, "positions_from_the_learned_potential_A": [[-5.63, 1.99, 7.23], [-4.22, 0.0, 7.07], [-5.63, 3.98, 9.17], [-4.22, 1.99, 9.12], [-5.63, 1.99, 11.12], [-4.23, 3.98, 11.11], [-5.65, 0.0, 13.09], [-4.23, 1.99, 13.08], [-5.67, 1.99, 15.03], [-4.23, 0.0, 15.02], [-5.57, 3.98, 17.03], [-4.22, 1.99, 16.83], [-2.82, 1.99, 7.23], [-1.41, 0.0, 7.07], [-2.82, 3.98, 9.17], [-1.41, 1.99, 9.12], [-2.82, 1.99, 11.12], [-1.41, 3.98, 11.11], [-2.8, 3.98, 13.1], [-1.39, 1.99, 13.1], [-2.77, 1.99, 15.03], [-1.39, 3.98, 15.15], [-2.88, 3.98, 17.04], [-1.48, 1.99, 17.16], [-8.45, 1.99, 7.23], [-7.04, 0.0, 7.07], [-8.45, 3.98, 9.17], [-7.04, 1.99, 9.12], [-8.45, 1.99, 11.12], [-7.04, 3.98, 11.11], [-0.0, 3.98, 13.13], [-7.06, 1.99, 13.1], [-8.45, 1.99, 15.14], [-7.07, 3.98, 15.15], [-8.45, 3.98, 17.31], [-6.97, 1.99, 17.16], [-8.45, 1.99, 33.25], [-6.34, 0.0, 33.03], [-0.0, 1.99, 30.43], [-6.34, 0.0, 29.81], [-6.34, 1.99, 28.04], [-0.0, 0.0, 27.46], [-6.34, 1.99, 25.07], [-4.23, 0.0, 24.5], [-0.0, 1.99, 22.76], [-6.32, 0.0, 22.08], [-4.23, 2.0, 19.62], [-6.47, 0.0, 19.16], [-4.22, 1.99, 33.25], [-2.11, 0.0, 33.03], [-4.23, 1.99, 30.43], [-2.11, 0.0, 29.81], [-2.11, 1.99, 28.04], [-4.23, 0.0, 27.46], [-2.11, 1.99, 25.07], [-0.0, 0.0, 24.5], [-4.23, 2.0, 22.67], [-2.12, 0.0, 22.08], [-8.45, 2.0, 19.86], [-1.98, 0.0, 19.16]], "relaxed_positions_A": [[-5.63, 1.99, 7.23], [-4.22, 0.0, 7.07], [-5.63, 3.98, 9.17], [-4.22, 1.99, 9.12], [-5.63, 1.99, 11.12], [-4.23, 3.98, 11.11], [-5.65, -0.0, 13.11], [-4.22, 1.99, 13.09], [-5.67, 1.99, 15.05], [-4.22, -0.0, 15.05], [-5.58, 3.98, 17.08], [-4.22, 1.99, 16.87], [-2.82, 1.99, 7.23], [-1.41, 0.0, 7.07], [-2.82, 3.98, 9.17], [-1.41, 1.99, 9.12], [-2.82, 1.99, 11.12], [-1.41, 3.98, 11.11], [-2.8, 3.98, 13.11], [-1.39, 1.99, 13.11], [-2.78, 1.99, 15.05], [-1.39, 3.98, 15.17], [-2.87, 3.98, 17.08], [-1.48, 1.99, 17.18], [-8.45, 1.99, 7.23], [-7.04, 0.0, 7.07], [-8.45, 3.98, 9.17], [-7.04, 1.99, 9.12], [-8.45, 1.99, 11.12], [-7.04, 3.98, 11.11], [-0.0, 3.98, 13.14], [-7.06, 1.99, 13.11], [-8.45, 1.99, 15.16], [-7.06, 3.98, 15.17], [-8.45, 3.98, 17.35], [-6.97, 1.99, 17.18], [-8.44, 1.99, 33.3], [-6.33, 0.0, 33.08], [0.0, 1.99, 30.49], [-6.34, 0.0, 29.86], [-6.34, 1.99, 28.09], [-0.0, 0.0, 27.51], [-6.34, 1.99, 25.12], [-4.23, 0.0, 24.55], [-0.0, 1.99, 22.79], [-6.32, 0.0, 22.13], [-4.23, 2.0, 19.66], [-6.47, 0.0, 19.22], [-4.22, 1.99, 33.3], [-2.11, 0.0, 33.08], [-4.22, 1.99, 30.49], [-2.11, 0.0, 29.86], [-2.11, 1.99, 28.09], [-4.23, 0.0, 27.51], [-2.11, 1.99, 25.12], [-0.0, 0.0, 24.55], [-4.22, 1.99, 22.7], [-2.13, 0.0, 22.13], [-8.45, 1.99, 19.91], [-1.98, 0.0, 19.22]], "largest_force_eV_per_A": 0.007}, "run_times": ["structure search with the learned potential PET-MAD and D3 (60 atoms): 130 s on 16 vCPUs (AMD EPYC).", "r²SCAN+rVV10 relaxation of a slab in our DFT code, 4 runs (24 to 60 atoms): 32 to 95 s each on 16 vCPUs (AMD EPYC).", "r²SCAN+rVV10 single point of a slab in our DFT code, 4 runs (24 to 60 atoms): 25 to 231 s each on 16 vCPUs (AMD EPYC, Intel Xeon).", "r²SCAN+rVV10 relaxation of a slab in our DFT code (24 atoms): 95 s on 16 vCPUs (AMD EPYC).", "r²SCAN+rVV10 single point of a slab in our DFT code (24 atoms): 34 s on 16 vCPUs (AMD EPYC)."]}